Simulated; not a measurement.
{"formula": "Ti3Nb2", "space_group": "I4/mmm", "property": "magnetic ground state among collinear orders", "method": {"name": "r²SCAN", "program": "dft", "known_error": "On metals with no moment on V to Ni or in an f shell in our tests, it told rightly whether a magnet has a net moment or is an antiferromagnet in 4 of 7, gave moments to 7 of 18 that have no magnetic order, and made weak magnets' moments several times too large. Its competing phases and elements may have used any of our builds. Put on one zero, their energies agreed within 0.13 meV per atom in nine of ten, but about one magnetic run in fifty ended in another state."}, "notes": ["The moments are spins alone, and a site's is that within a sphere whose radius is about 0.4 of its atom's shortest bond.", "A label such as Ti1 counts that element's sites, in the structure's order."], "caution": "Some of these results are doubtful; see the notes after them.", "values": {"magnetic_order": "antiferromagnetic", "kind_of_order_is_decided_in_this_method": true, "net_moment_μB_per_formula_unit": 0.0, "site_moments_μB": {"Ti1": [0.96, -0.96], "Ti2": [0.89, -0.89], "Nb": [0.07, -0.07]}, "list_of_orders": [{"order": "the ground state's order (spins opposed in half of the Ti2–Ti2 pairs at 2.92 Å)", "energy_meV_per_magnetic_atom": -42}, {"order": "parallel spins (0.3 to 0.6 μB on Ti)", "energy_meV_per_magnetic_atom": 0}]}, "structure": {"cell": {"a": 3.334, "c": 15.979}, "sites": [["Ti", "2a", 0, 0, 0], ["Ti", "4e", 0, 0, 0.1964], ["Nb", "4e", 0, 0, 0.3998]], "relaxed_in": "r²SCAN", "starting_structure": "a calculated one from the Alexandria database"}, "ground_state": {"method": "r²SCAN", "program": "dft", "energy_above_hull_meV_per_atom": 78}, "notes_on_the_results": {"notes": ["By their coarse meshes of k-points, the list's energies can be several meV off.", "Spins are opposed in half of the Ti2–Ti2 pairs at 2.92 Å and in all of the Ti1–Ti2 pairs at 3.14 Å. Only some starts reach its moments, and DFT often gives such a metal moments that the real one lacks, so this one's may not be real.", "This is the lowest state found from 22 collinear starts. The list's distances and energies, per Ti, are from rougher runs with fewer k-points, on one structure close to the final one. With the two compared states relaxed and with the full k-points, this state lies 34 meV per Ti below the state without moments.", "In its magnetic order, a distortion strains the crystal by up to 0.3%, which is averaged out in the structure that is given."]}}